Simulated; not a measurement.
{"property": "hyperfine couplings of a paramagnetic defect, as ESR and ENDOR would see them", "host": "polar orthorhombic HfO₂", "formula": "HfO2", "defect": "N on a site of O next to an interstitial H", "symbol": "N_O–H_i", "charge": -1, "spin_S": "1/2", "lies_on": "site 1 of O's 2 kinds (3 Hf at a mean 2.10 Å in the crystal)", "method": "Every coupling is calculated by DFT, and not measured, in the plane-wave PAW program VASP 6.6.1 (a patched build), with the tensors as in Szász, Hornos, Marsman and Gali (Phys. Rev. B 88, 075202). Each is under its method's name: the screened hybrid HSE06; DD-PBE0, an unscreened hybrid with a share of 1/ε∞ = 0.212 of exact exchange (with ε∞ from r²SCAN in our DFT code); the meta-GGA r²SCAN; or the GGA PBEsol. With less exact exchange a trapped carrier tends to spread further. The cell has 144 sites, on r²SCAN's lattice from our DFT code, with the Γ point alone, a cutoff of 400 eV and the PAW files H, Hf_sv, N and O. The starting structure and the spin came from an earlier search over sites, shapes and spins, in r²SCAN and HSE06 in our DFT code. HSE06 relaxed it at that spin, aiming at forces under 0.05 eV/Å. Each method was then made self-consistent at that one structure and spin, from HSE06's orbitals. The contact term includes VASP's perturbative term for the core's polarisation at N and O, which VASP finds with a GGA's potential in every method. It leaves out the frozen core's polarisation at Hf. No quadrupole coupling is given for Hf, as the field gradient there depends too much on the PAW file or on spin–orbit coupling. The calculation is scalar-relativistic, with no spin–orbit coupling, and so has no g shift and no orbital term. It has no vibrations either. Nuclear spins, moments and abundances are from EasySpin's table, after Stone (IAEA INDC(NDS)-0658 and 0650).", "lab_check": "Couplings of a host's own d metal, or of a guest like it, with spin in its d shell are hardly checked, and may be as poor as those of other transition metals. For transition-metal guests' own nuclei, the method missed its check against 28 measured couplings: HSE06's median error in a coupling's size was 39%, with 8 within 30%. DD-PBE0's was 39%, r²SCAN's 51% and PBEsol's 48%. Even the 16 d³ and d⁵ ions of V to Fe, which have little orbital moment, were all too small in size in HSE06, by 30 to 57%. The 5 d⁷ and d⁸ ions of Co, Ni and Cu, whose orbital term is left out, were all too large, by 15 to 216%. For nuclei other than transition-metal guests' own, the method passed its check against 73 measured couplings of 45 centres: HSE06's median error in a coupling's size was 7%, with 65 within 30%. DD-PBE0's was 7%, r²SCAN's 10% and PBEsol's 19%. HSE06's median error in 16 measured quadrupole couplings' sizes was 8%, and 58 of 71 centres had the point group of their source's model. Signs weren't checked, and many of the measured values were read from abstracts or from others' tables. Another 8 measured centres have no finished calculation.", "known_error": "In tests in HSE06 on a few centres, the largest coupling of the atom with the most spin changed by up to 7% in a cell twice as large (5 centres, in SiC, AlN, Si₃N₄ and HfO₂), by up to 3% with a higher cutoff and finer grids (9 centres), and by under 1% when relaxed further (10). In the first two of those tests, weaker couplings changed by up to 11% and 6%. All of those were at the Γ point. For five more centres in smaller cells of InGaZnO₄, In₂O₃ and ZnO, three of them at a mean-value point, the higher cutoff and finer grids changed none by over 4%. In narrower gaps the spin reaches further, and the errors are larger: for Se⁺ in Si, in PBEsol, 512 sites on a mesh changed the nearest Si's coupling by about 20%, and a weaker one by over a factor of two. Each PAW file was tested on a few small radicals or free ions, against all-electron X2C in PySCF in the same functional, with the coupling's operator by our own code. Each isotope below has VASP's error in a for the worst test with s-like spin, and for the worst with pure p or d spin, whose a comes from polarisation alone, where there was such a test. Those errors are percentages of the all-electron HSE06 value, and a positive one lies on the side away from zero. With p or d spin, much of r²SCAN's and PBEsol's difference from HSE06 in a is this error in the core's treatment, so b and the atoms' spins compare the functionals more fairly. The field gradients weren't tested in that way. Quadrupole couplings of B, Zn, Ga, Ge and In may be somewhat off. Searching 61 defects again, with three times the random moves, found a lower state at 7 of their 183 stable charges (4%).", "definitions": "Couplings are for H = S·A·I, with the state's whole spin S, and include the sign of the isotope's magnetic moment. The isotropic part a is the contact term. The axial part b is half of the dipolar principal value of largest size, so an axial tensor has a + 2b along its axis and a − b across it. At g = 2, 28.0 MHz splits a line by 1 mT. Vzz is the electric field gradient's principal value of largest size, and η is |Vxx − Vyy|/|Vzz|. In the methods other than HSE06, b and Vzz are from the principal values whose axes lie nearest to HSE06's. An atom's spin is the net spin, in electrons, of all the space that is nearer to it than to any other atom, so a vacancy's is shared among its neighbours. The parts by angular momentum are those within its PAW sphere, which misses much of a diffuse orbital and can take in some of a neighbour's. Places are in Å from the defect's middle. They and the axes are in the Cartesian frame of the primitive cell below. A small v is a vacancy.", "notes": ["In the search this charge was never the lowest, at any Fermi level in the gap, so it would be seen only out of equilibrium, as after light or irradiation.", "Spin lies in the d shell of Hf. Except in high-spin d⁵ and octahedral d³, the missing orbital term can change its couplings by up to a factor of three, or even their sign.", "In the search for starts this host's cell held electrons even around isovalent Zr, so a weakly held electron may be partly the host's own."], "structure_in_HSE06": {"in_words": "One N lies on a 3-fold site of O, with 1 H at 1.02 Å, 3 Hf at 2.09 to 2.24 Å and 1 O at 2.55 Å. One H lies between the sites, with 1 N at 1.02 Å, 2 O at 2.00 to 2.36 Å and 1 Hf at 2.37 Å. Those two atoms are 1.02 Å apart.", "atoms_as_element_x_y_z_spin": ["N -0.37 -0.28 -0.21 0.00", "H 0.37 0.28 0.21 0.01", "O 1.59 1.51 -0.79 0.09", "Hf 0.46 -2.08 0.44 0.00", "Hf -2.19 0.71 0.43 0.00", "Hf 0.10 0.76 -2.14 0.06", "O 2.26 -1.08 -0.23 0.00", "O 1.68 1.66 1.69 0.00", "O 0.97 -1.01 2.27 0.00", "O -1.15 2.06 -0.86 0.04", "O -0.95 2.07 1.67 0.01", "Hf 0.48 3.03 0.35 0.26", "O -3.04 -0.98 -0.30 0.00", "Hf 0.09 0.71 2.95 0.00", "Hf 3.12 0.68 0.42 0.02", "O -1.68 -0.26 2.30 0.00", "O -1.13 -2.98 -0.83 0.00", "O -1.63 -0.28 -2.83 0.00", "Hf 2.62 3.05 -2.04 0.23"]}, "spin_on_all_atoms_by_element": {"HSE06": {"H": 0.01, "Hf": 0.64, "N": 0.0, "O": 0.35}, "DD-PBE0": {"H": 0.01, "Hf": 0.64, "N": 0.0, "O": 0.36}, "r²SCAN": {"H": 0.01, "Hf": 0.64, "N": 0.0, "O": 0.35}, "PBEsol": {"H": 0.01, "Hf": 0.64, "N": 0.0, "O": 0.35}}, "isotopes": {"¹H": {"I": "1/2", "γ/2π_MHz/T": 42.577, "natural_abundance_percent": 99.9885, "tests_on_radicals": {"with s-like spin": {"all_electron_a_in_HSE06_MHz": 1440, "VASP's_error_percent": {"HSE06": 0, "r²SCAN": 1, "PBEsol": 0}}}}, "¹⁴N": {"I": "1", "γ/2π_MHz/T": 3.078, "Q_barn": 0.02044, "natural_abundance_percent": 99.632, "tests_on_radicals": {"with s-like spin": {"all_electron_a_in_HSE06_MHz": 127, "VASP's_error_percent": {"HSE06": 2, "r²SCAN": 13, "PBEsol": 5}}, "with pure p spin": {"all_electron_a_in_HSE06_MHz": 26.2, "VASP's_error_percent": {"HSE06": 6, "r²SCAN": 67, "PBEsol": 22}}, "VASP's_error_in_b_in_HSE06_percent": 3}}, "¹⁷O": {"I": "5/2", "γ/2π_MHz/T": -5.774, "Q_barn": -0.0256, "natural_abundance_percent": 0.038, "tests_on_radicals": {"with s-like spin": {"all_electron_a_in_HSE06_MHz": -275, "VASP's_error_percent": {"HSE06": 3, "r²SCAN": 15, "PBEsol": 6}}, "with pure p spin": {"all_electron_a_in_HSE06_MHz": -58.8, "VASP's_error_percent": {"HSE06": 5, "r²SCAN": 69, "PBEsol": 19}}, "VASP's_error_in_b_in_HSE06_percent": 2}}, "¹⁷⁷Hf": {"I": "7/2", "γ/2π_MHz/T": 1.728, "Q_barn": 3.37, "natural_abundance_percent": 18.6, "tests_on_radicals": {"with pure d spin": "none", "with s-like spin": {"all_electron_a_in_HSE06_MHz": 511, "VASP's_error_percent": {"HSE06": 10, "r²SCAN": 10, "PBEsol": 12}}, "VASP's_error_in_b_in_HSE06_percent": -7}}}, "about_the_shells": "No symmetry was imposed on the runs. The approximate point group has those of the crystal's operations that keep the nearby atoms within 0.07 Å (0.2 Å in a flexible network, if its bonds match), and the main spins and their couplings within 15%, in HSE06 or on a mesh if one was run. Spins and tensors are averaged over it, since the supercell and its k-point often have less symmetry than the defect. Where they split like nuclei by more than that, the group found is too low. A shell is the nuclei of one element that lie about as far from the defect's middle and whose principal values match within about 5% of the largest, by symmetry or by chance. Its values are their mean, and its place, neighbours and axis are those of one of them. Only the defect's own atoms, those with the most spin and the most strongly coupled are given, and none that lies nearly as close to the defect's image in the next cell. The values are for one frozen structure, whose spin can be gathered on fewer atoms than ESR finds. A real centre that hops or tunnels between like distortions shows their average, and one on another of the host's sites may differ.", "approximate_point_group": "C1", "shells": [{"nucleus": "¹H", "count": 1, "role": "the defect's own", "place_Å": "0.37 0.28 0.21", "from_the_nearest_atom_with_the_most_spin_Å": 2.76, "neighbours": "1 N at 1.02 Å and 2 Hf at 2.37 to 2.41 Å", "spin_on_each_atom": {"HSE06": 0.005, "DD-PBE0": 0.005, "r²SCAN": 0.005, "PBEsol": 0.006}, "isotropic_a_MHz": {"HSE06": 1.17, "DD-PBE0": 1.22, "r²SCAN": 1.49, "PBEsol": 1.65}, "axial_b_MHz": {"HSE06": 1.44, "DD-PBE0": 1.41, "r²SCAN": 1.33, "PBEsol": 1.18}, "principal_values_in_HSE06_MHz": [4.05, -0.48, -0.05], "axis_of_b_in_HSE06": "0.25 0.90 -0.37"}, {"nucleus": "¹⁴N", "count": 1, "role": "the defect's own", "place_Å": "-0.37 -0.28 -0.21", "from_the_nearest_atom_with_the_most_spin_Å": 3.46, "neighbours": "1 H at 1.02 Å and 3 Hf at 2.09 to 2.24 Å", "spin_on_each_atom": {"HSE06": 0.001, "DD-PBE0": 0.001, "r²SCAN": 0.001, "PBEsol": 0.002}, "isotropic_a_MHz": {"HSE06": -0.13, "DD-PBE0": -0.13, "r²SCAN": -0.08, "PBEsol": -0.16}, "core's_part_of_a_in_HSE06_MHz": -0.03, "axial_b_MHz": {"HSE06": 0.13, "DD-PBE0": 0.13, "r²SCAN": 0.13, "PBEsol": 0.13}, "principal_values_in_HSE06_MHz": [-0.3, -0.22, 0.13], "axis_of_b_in_HSE06": "-0.03 1.00 0.04", "quadrupole_coupling_eQVzz/h_MHz": {"HSE06": 2.5, "DD-PBE0": 2.5, "r²SCAN": 2.59, "PBEsol": 2.28}, "η_in_HSE06": 0.33}, {"nucleus": "¹⁷O", "count": 1, "place_Å": "1.03 4.19 -3.00", "from_the_nearest_atom_with_the_most_spin_Å": 3.59, "neighbours": "3 Hf at 2.02 to 2.18 Å", "spin_on_each_atom": {"HSE06": 0.072, "DD-PBE0": 0.071, "r²SCAN": 0.068, "PBEsol": 0.063}, "spin_in_its_sphere_in_HSE06": {"s": 0.003, "p": 0.019}, "isotropic_a_MHz": {"HSE06": -23.1, "DD-PBE0": -22.8, "r²SCAN": -25.5, "PBEsol": -18.6}, "core's_part_of_a_in_HSE06_MHz": 3.12, "axial_b_MHz": {"HSE06": -4.65, "DD-PBE0": -4.63, "r²SCAN": -4.72, "PBEsol": -3.85}, "principal_values_in_HSE06_MHz": [-32.4, -18.5, -18.4], "axis_of_b_in_HSE06": "-0.46 -0.53 0.72", "quadrupole_coupling_eQVzz/h_MHz": {"HSE06": 1.87, "DD-PBE0": 1.82, "r²SCAN": 1.67, "PBEsol": 1.5}, "η_in_HSE06": 0.52}, {"nucleus": "¹⁷⁷Hf", "count": 1, "place_Å": "3.12 0.68 0.42", "from_the_nearest_atom_with_the_most_spin_Å": 3.54, "neighbours": "7 O at 2.06 to 2.22 Å", "spin_on_each_atom": {"HSE06": 0.022, "DD-PBE0": 0.022, "r²SCAN": 0.025, "PBEsol": 0.029}, "spin_in_its_sphere_in_HSE06": {"s": 0.001, "d": 0.021}, "isotropic_a_MHz": {"HSE06": 30.5, "DD-PBE0": 30.9, "r²SCAN": 26.7, "PBEsol": 30.1}, "axial_b_MHz": {"HSE06": -0.95, "DD-PBE0": -0.98, "r²SCAN": -0.9, "PBEsol": -1.19}, "principal_values_in_HSE06_MHz": [31.9, 31.1, 28.7], "axis_of_b_in_HSE06": "-0.50 -0.35 0.80"}, {"nucleus": "¹⁷O", "count": 1, "place_Å": "1.59 1.51 -0.79", "from_the_nearest_atom_with_the_most_spin_Å": 2.21, "neighbours": "1 H at 2.00 Å and 4 Hf at 2.12 to 2.24 Å", "spin_on_each_atom": {"HSE06": 0.086, "DD-PBE0": 0.085, "r²SCAN": 0.082, "PBEsol": 0.076}, "spin_in_its_sphere_in_HSE06": {"s": 0.001, "p": 0.019}, "isotropic_a_MHz": {"HSE06": -12.2, "DD-PBE0": -11.9, "r²SCAN": -17.1, "PBEsol": -7.54}, "core's_part_of_a_in_HSE06_MHz": 3.45, "axial_b_MHz": {"HSE06": -5.79, "DD-PBE0": -5.78, "r²SCAN": -5.8, "PBEsol": -4.95}, "principal_values_in_HSE06_MHz": [-23.8, -6.7, -6.1], "axis_of_b_in_HSE06": "-0.45 0.75 -0.48", "quadrupole_coupling_eQVzz/h_MHz": {"HSE06": 1.09, "DD-PBE0": 1.08, "r²SCAN": 1.09, "PBEsol": 1.0}, "η_in_HSE06": 0.94}, {"nucleus": "¹⁷⁷Hf", "count": 1, "place_Å": "-2.19 0.71 0.43", "from_the_nearest_atom_with_the_most_spin_Å": 3.53, "neighbours": "6 O at 2.03 to 2.25 Å and 1 N at 2.17 Å", "spin_on_each_atom": {"HSE06": 0.004, "DD-PBE0": 0.004, "r²SCAN": 0.004, "PBEsol": 0.004}, "spin_in_its_sphere_in_HSE06": {"d": 0.003}, "isotropic_a_MHz": {"HSE06": 17.1, "DD-PBE0": 17.2, "r²SCAN": 15.5, "PBEsol": 16.4}, "axial_b_MHz": {"HSE06": 0.4, "DD-PBE0": 0.41, "r²SCAN": 0.37, "PBEsol": 0.44}, "principal_values_in_HSE06_MHz": [17.8, 16.9, 16.4], "axis_of_b_in_HSE06": "0.58 0.74 -0.34"}, {"nucleus": "¹⁷⁷Hf", "count": 1, "place_Å": "2.62 3.05 -2.04", "from_the_nearest_atom_with_the_most_spin_Å": 3.21, "neighbours": "7 O at 2.07 to 2.39 Å", "spin_on_each_atom": {"HSE06": 0.226, "DD-PBE0": 0.223, "r²SCAN": 0.216, "PBEsol": 0.194}, "spin_in_its_sphere_in_HSE06": {"s": 0.002, "p": 0.002, "d": 0.196}, "isotropic_a_MHz": {"HSE06": -8.98, "DD-PBE0": -6.85, "r²SCAN": -13.2}, "axial_b_MHz": {"HSE06": 5.59, "DD-PBE0": 5.76, "r²SCAN": 4.37, "PBEsol": 5.65}, "principal_values_in_HSE06_MHz": [-17.1, -12.0, 2.19], "axis_of_b_in_HSE06": "0.97 -0.02 -0.24"}, {"nucleus": "¹⁷⁷Hf", "count": 1, "role": "the one with the most spin in HSE06", "place_Å": "0.48 3.03 0.35", "neighbours": "7 O at 2.06 to 2.26 Å", "spin_on_each_atom": {"HSE06": 0.258, "DD-PBE0": 0.253, "r²SCAN": 0.248, "PBEsol": 0.218}, "spin_in_its_sphere_in_HSE06": {"s": 0.002, "p": 0.005, "d": 0.21}, "isotropic_a_MHz": {"HSE06": -4.68, "DD-PBE0": -2.92, "r²SCAN": -7.6}, "axial_b_MHz": {"HSE06": 9.27, "DD-PBE0": 9.39, "r²SCAN": 7.91, "PBEsol": 8.6}, "principal_values_in_HSE06_MHz": [-16.7, 13.9, -11.2], "axis_of_b_in_HSE06": "-0.07 -0.21 0.97"}], "agreement_between_methods": {"about": "Each is against HSE06. The overlap is 1 − Σ|s − s′|/Σ(|s| + |s′|) over all atoms, and is 1 where their spins are the same. The counts and the mean are over the shells above that have a principal value of 5 MHz or more in HSE06, and the mean is of the changes' sizes, in the principal value whose axis lies nearest to that of HSE06's largest. DD-PBE0 has nearly HSE06's share of exact exchange in this host, so their agreement is little test.", "DD-PBE0": {"overlap_of_the_atoms'_spins": 0.99, "shells_with_the_same_sign_of_a": "6 of 6", "same_strongest_shell": false, "mean_change_in_the_largest_principal_value_percent": 4}, "r²SCAN": {"overlap_of_the_atoms'_spins": 0.97, "shells_with_the_same_sign_of_a": "6 of 6", "same_strongest_shell": true, "mean_change_in_the_largest_principal_value_percent": 12}, "PBEsol": {"overlap_of_the_atoms'_spins": 0.9, "shells_with_the_same_sign_of_a": "4 of 6", "same_strongest_shell": false, "mean_change_in_the_largest_principal_value_percent": 30}}, "host_crystal": {"space_group": "Pca2_1", "primitive_cell_Å": ["0.0000 5.0301 0.0000", "0.0000 0.0000 5.0588", "5.2461 0.0000 0.0000"], "supercell_matrix": [[-2, 1, -1], [1, -2, -1], [-1, -2, 1]], "nearest_image_Å": 12.4}, "run_times": ["a rough start in PBEsol or PBEsol+U, an HSE06 relaxation, and the couplings in HSE06 and then in the three other methods, in VASP (145 atoms): 8,304 s on 16 vCPUs (Intel Xeon)."]}